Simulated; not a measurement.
{"formula": "Sc6SnAs2Se3", "space_group": "C2/m", "property": "electric field gradients and quadrupole couplings", "method": {"name": "r²SCAN", "program": "dft", "known_error": "In our tests on 74 crystals, 83 quadrupole couplings of various elements lay typically 10% from the measured ones, and within 25% four times in five, though small ones can be far off."}, "notes": ["The gradients are for atoms at rest. Vzz is the tensor's principal value of largest size. A coupling is the size of eQVzz/h, for the isotope's tabulated quadrupole moment Q (Stone, IAEA, INDC(NDS)-0833, 2021). A site's number counts its element's sites in the structure's order.", "Spin–orbit coupling is left out, which can move the gradients at and beside Sn. In our tests it moved some heavy elements' by next to nothing, and Bi's in Bi₂Se₃ by over half."], "caution": "Some of these results are doubtful; see the notes after them.", "values": {"sites": {"Sc1": {"Vzz_1e21_V_per_m2": -1.45, "asymmetry": 0.15, "isotope": "45Sc", "quadrupole_coupling_size_MHz": 7.73, "highest_NQR_line_MHz": 1.65}, "Sc2": {"Vzz_1e21_V_per_m2": 0.22, "asymmetry": 0.15, "isotope": "45Sc", "quadrupole_coupling_size_MHz": 1.18, "highest_NQR_line_MHz": 0.253}, "Sc3": {"Vzz_1e21_V_per_m2": 1.48, "asymmetry": 0.06, "isotope": "45Sc", "quadrupole_coupling_size_MHz": 7.88, "highest_NQR_line_MHz": 1.69}, "Sn": {"Vzz_1e21_V_per_m2": 3.79, "asymmetry": 0.49}, "As": {"Vzz_1e21_V_per_m2": 0.56, "asymmetry": 0.69, "Vzz_axis": "at 75° to its shortest bond (to Sc)", "isotope": "75As", "quadrupole_coupling_size_MHz": 4.24, "highest_NQR_line_MHz": 2.28}, "Se1": {"Vzz_1e21_V_per_m2": -2.86, "asymmetry": 0.64}, "Se2": {"Vzz_1e21_V_per_m2": -1.43, "asymmetry": 0.51}}}, "structure": {"cell": {"a": 17.133, "b": 3.902, "c": 7.888, "beta": 103.53}, "sites": [["Sc", "4i", 0.1696, 0, 0.0956], ["Sc", "4i", 0.1717, 0, 0.576], ["Sc", "4i", 0.4968, 0, 0.7408], ["Sn", "2a", 0, 0, 0], ["As", "4i", 0.3329, 0, 0.6652], ["Se", "2c", 0, 0, 0.5], ["Se", "4i", 0.3337, 0, 0.1685]], "relaxed_in": "r²SCAN", "starting_structure": "a calculated one from the Alexandria database"}, "ground_state": {"method": "r²SCAN", "program": "dft", "energy_above_hull_meV_per_atom": 37, "magnetic_order": "none"}, "notes_on_the_results": {"notes": ["At As, a coarser mesh of k-points changes the gradient by 7%.", "By Löwdin's projections, As's p orbital along the axis of Vzz holds 1.40 electrons, and the two across it 1.38 each on average. These counts move charge from anions to cations, so they compare only between sites with like neighbours, and to about 0.03 electron. In our tests an imbalance of under 0.2 electron followed the gradient poorly.", "At Sc1, Sc2, Sc3, Sn, Se1 and Se2, a coarser mesh of k-points may change the gradient by up to a quarter, or by 0.04 × 10²¹ V/m² where it is small."]}, "run_times": {"this_property": ["r²SCAN single point with electric field gradients, 2 runs (12 atoms): 17 s (405 k-points) and 24 s (756 k-points) on 16 vCPUs (AMD EPYC).", "r²SCAN single point (12 atoms, 405 k-points): 25 s on 16 vCPUs (AMD EPYC).", "Together these used 18 vCPU-minutes."]}}